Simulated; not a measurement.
{"formula": "WCl6", "space_group": "P-3m1", "property": "refractive index and optical absorption", "method": {"name": "r²SCAN+rVV10 by independent particles, moved to HSE06's gap, without excitons, local fields, phonons or spin–orbit coupling", "program": "dft", "known_error": "In our tests on three crystals of molecules or rare-gas atoms the refractive index was 6 to 9% too high, partly because their relaxed cells are denser than the measured ones."}, "notes": ["If p, d or f levels of W form a band edge, spin–orbit coupling mixes them, which can brighten a weak or forbidden transition, though not one that parity forbids.", "The onsets rest on HSE06's gap, which is too narrow in such crystals, and leave out excitons, which lower a real edge and so take back much of that error, or reverse it. In our two tests, that gap lay 0.3 and 0.4 eV above the measured edge of absorption."], "caution": "The crystal's structure or ground state is in some doubt; see the notes after the results.", "values": {"refractive_index_at_long_wavelengths": 2.35, "electronic_permittivity": 5.52, "refractive_index_at_589_nm": 2.68, "refractive_index_at_589_nm_by_polarisation": {"across c": 2.61, "along c": 2.82}, "birefringence_at_long_wavelengths": 0.091, "birefringence_at_589_nm": 0.204, "abbe_number": null, "onset_of_direct_absorption_at_1_per_μm_eV": 2.71, "onset_above_band_gap_eV": 0.31, "onset_of_direct_absorption_at_10_per_μm_eV": 2.84, "direct_absorption_at_589_nm_per_μm": 0, "efficiency_of_an_ideal_solar_cell_0.5_μm_thick_by_direct_absorption_percent": 8.2}, "structure": {"cell": {"a": 10.423, "c": 5.618}, "sites": [["W", "1a", 0, 0, 0], ["W", "2d", "1/3", "2/3", 0.4877], ["Cl", "6i", 0.1037, 0.8963, 0.2353], ["Cl", "6i", 0.2297, 0.7703, 0.7234], ["Cl", "6i", 0.437, 0.563, 0.2521]], "relaxed_in": "r²SCAN+rVV10", "starting_structure": "a calculated one from the Materials Project"}, "ground_state": {"method": "r²SCAN+rVV10", "program": "dft", "energy_above_hull_meV_per_atom": 0, "magnetic_order": "none"}, "notes_on_the_results": {"notes": ["Every transition is moved up by 0.75 eV, which makes the least direct gap 2.40 eV, as in HSE06. That is also its band gap.", "The transition across r²SCAN+rVV10's least direct gap, at Γ, is forbidden or nearly so: its Kane energy 2|p|²/m is under 0.01 eV. The first transition at that point whose mean Kane energy is 1 eV or more lies 0.49 eV higher.", "Direct absorption that is under 1 per μm, but can still matter in a thick piece, begins at the least direct gap of 2.40 eV.", "The polarisations' onsets lie close together: their spread, from where one reaches 1 per μm to where all do, is 0.06 eV.", "Up to 9 eV, the mean ε₂, smoothed, has peaks of 13 at 3.4 eV, 0.89 at 5.3 eV, 4.5 at 7.1 eV and 6.0 at 8.6 eV.", "The mean index rises by 0.4633 from 656 to 486 nm, for an Abbe number of 3.6, which doesn't count, since the crystal absorbs at or near those wavelengths.", "Sunlight (AM1.5G) offers 7.5 mA/cm² above the band gap of 2.40 eV, of which a film 500 nm thick on a mirror, with no reflection at its front, absorbs 4.3. With only the radiative loss of a perfect absorber with that gap, a film's efficiency would be 8.2%.", "The remaining notes are on the crystal's structure and ground state.", "In our tests on crystals of molecules, so narrow a gap in r²SCAN+rVV10 was typically 25 to 40% narrower than HSE06's."]}, "run_times": {"this_property": ["HSE06 single point with band energies (21 atoms, 36 k-points, bands at 1 k-point): 89 s on 32 vCPUs (AMD EPYC).", "r²SCAN+rVV10 single point with independent-particle optics, 2 runs (21 atoms, 36 k-points): 28 s (1 k-point for the optics, 52 empty bands) and 8.2 min (111 empty bands) on 4 vCPUs (AMD EPYC).", "Together these used 82 vCPU-minutes."]}}